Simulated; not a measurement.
{"property": "capture of carriers at a defect's level", "host": "wurtzite GaN", "formula": "GaN", "space_group": "P6_3mc", "defect": "Mn on a site of Ga next to Sc on a site of Ga", "symbol": "Mn_Ga–Sc_Ga", "level": "(0/-1)", "series": ["Capture at the levels of Mn_Ga–Sc_Ga in wurtzite GaN", "Capture at the (0/-1) level of Mn_Ga in wurtzite GaN, alone and with a neighbouring defect", "Capture at the (0/-1) level of Sc_Ga in wurtzite GaN, alone and with a neighbouring defect"], "method": "Every value is calculated by DFT, and not measured, in our plane-wave PAW DFT code. Each is under its method's name: the screened hybrid HSE06; DD-r²SCAN, which is r²SCAN with a share of 1/ε∞ = 0.184 of unscreened exact exchange; the middle-range hybrid HISS; or plain r²SCAN, whose gap is too narrow. The cell has 156 sites, on r²SCAN's lattice, with one mean-value k-point and smooth cutoffs centred on 480 eV (HSE06 and HISS) and 510 eV (DD-r²SCAN and r²SCAN). Each charge's start came from a search of many sites, shapes and spins in r²SCAN and HSE06, on an earlier build. HSE06 relaxed those starts. To find two states that a downhill path joins, one charge's structure is then given the other charge and relaxed. Each method relaxed both states at those spins, and followed each along the line through the minima, with closed shells kept unpolarised. Lower electronic states were searched for at both minima's structures, and not at the other points. The points take a looser SCF tolerance than the default, which moved a test's energy by under 0.2 meV. Where the carrier leaves its orbital on the defect, the difference of the two curves is extended as a straight line. Levels have Kumagai and Oba's correction (Phys. Rev. B 89, 195205), and count from that method's own band edges. The ions beyond the cell are added, as a second vibration that a point charge displaces, to the relaxation energies, Huang–Rhys factors, light, barriers and cross-sections. Cross-sections follow Alkauskas, Yan and Van de Walle (Phys. Rev. B 90, 075202), on each method's anharmonic curves. All take HSE06's electron–phonon coupling with the bands within 26 meV of the edge, uncorrected for the cell's charge, and a point charge's Sommerfeld factor at HSE06's harmonic mean mass. That analysis is by our own code. There is no spin–orbit coupling, dispersion term, vibrational entropy or narrowing of the gap by vibrations.", "lab_check": {"result": "This kind missed most of the marks that were set before it was compared with measurements. Only its levels passed. The figures are HSE06's, mostly for Si, Ge and GaN, and no gate oxide or silicon nitride was checked.", "levels": "Passed in HSE06 and DD-r²SCAN, and missed in the other two. 55 of 57 were found, and missed by 0.13 eV on average (10% of the gap), and by up to 0.67. DD-r²SCAN's missed by 0.13, HISS's by 0.18 and r²SCAN's by 0.28. Differences within a host missed by 0.14 eV, which is 90% of their mean size, though those over 0.2 eV had the right sign in 93% of pairs. The only three in oxides (Ga₂O₃ and ZnO) were all about 0.4 eV too shallow (34 to 71% of their depth). HSE06's gaps of GaN and AlN are 8% too narrow, and the other hybrids' 5 to 16% too wide. Oxides' gaps may be further off.", "relaxation_energies": "Missed. 20 were too large by 0.17 eV on average (53% of the measured mean), as an offset and not a factor, and the other hybrids' were larger still. In GaN about 0.07 eV of that comes from how the measured ones are defined. Changes within a host were good to 28%, and those over 0.1 eV had the right sign in 96% of pairs. Ten phonon energies were 37% too low, largely as they leave out the ions beyond the cell.", "light": "Missed. All 16 energies were too low, by 0.45 eV on average (17%; DD-r²SCAN's missed by 12% and HISS's by 11%) and by up to 1.3 in ZnO, though changes over 0.2 eV within a host all had the right sign. Ten widths in GaN were within 11% on average, but their order was unreliable.", "cross_sections": "Missed badly. 30 of 44 got a value. The 16 that release under three times their relaxation energy were off by a median factor of 10, and by up to 10⁵. The other 14 were off by a median factor of about 6,000, and by up to 10¹⁰ or more, nearly all too low, as were all 7 at attractive centres.", "barriers": "Missed. The cross-sections' own had a value for only 11, which missed by 0.02 eV on average, or as much as their size. Of the 16 classical barriers on the curves, 8 were under 0.1 eV, and the rest were 0.12 to 2.3 eV. So a high barrier or a small cross-section here doesn't show that the real capture is slow."}, "known_error": "A random sample, of 69 levels of 25 defects, was repeated in HSE06 in a cell about twice as large, at one k-point. In gaps over 2 eV the levels moved by 0.3% of the gap on average, the relaxation energies by 1.5% of their mean and the barriers by 5% of theirs. In narrower gaps those were 1.3%, 7% and 27%, the last mostly in a few cases. Cross-sections typically moved under twofold, but at worst by over 10⁵ (in Ge). By the later, fuller set of those repeats, about one in nine distances between the minima, and one in seven Huang–Rhys factors, moved by 10% or more. Searching 26 crossings in all coordinates changed their barriers by about 20% of their mean, and lowered 5 by over 0.1 eV. In a small cell, VASP's HSE06 repeated 172 sums of the two relaxation energies to 0.3% of their mean in the wider gaps, and to 0.5% in the narrower. In one more it ended in another electronic state, and was 55% higher. A barrier that rests on an extended curve is rough. Searching 61 defects again, with three times the random moves, found a lower state at 7 of their 183 stable charges (4%).", "definitions": "Q is the mass-weighted distance along the straight line from the higher charge's minimum (x = 0) to the lower's (x = 1). A charge's relaxation energy is its energy at the other's structure above its own minimum. Its phonon energy is from the cell's curvature along Q about that minimum, and its Huang–Rhys factor counts the phonons in its relaxation. A barrier on the curves is the least classical energy at which the two states meet, with the carrier at its band's edge. Tunnelling or a crossing off the line can make a real activation energy far lower, and a repulsive centre's field adds to it. Marcus's is (released − λ)²/4λ, for the mean relaxation energy λ, where the two are within twofold. A capture is inverted if it releases more than the final charge's relaxation energy. Light's energies are vertical ones, between the level and that band's edge. They're given where they lie in the gap and both charges keep the carrier on the defect, and don't show that it glows. A width is at half height, for a Gaussian. It takes one vibration along the line for all those in the cell, and so is narrower than they would give wherever soft and stiff ones both take part. A cross-section is for direct capture by many phonons alone, into one final structure, and is the coefficient over √(3kT/m), with the density-of-states mass. It leaves out capture through excited or hydrogen-like states, other vibrations, Auger capture and light, so a real one can be far larger. The carrier is taken to be in its band, though many oxides trap holes by themselves. A host's atom between the sites, with an empty site beside it, has sometimes just swung aside by about 1 Å, with its bonds whole. A small v is a vacancy.", "notes_with_values_in_HSE06_unless_they_name_another_method": ["Some of these results are doubtful; see the notes after them."], "band_gap_eV": {"HSE06": 3.21, "DD-r²SCAN": 3.69, "HISS": 4.06, "r²SCAN": 2.36}, "level_above_valence_band_eV": {"HSE06": 1.63, "DD-r²SCAN": 1.78, "HISS": 1.71, "r²SCAN": 1.43}, "distance_between_the_minima_u½Å": {"HSE06": 1.22, "DD-r²SCAN": 1.21, "HISS": 1.26, "r²SCAN": 1.15}, "longest_move_of_an_atom_Å": {"HSE06": 0.15, "DD-r²SCAN": 0.14, "HISS": 0.16, "r²SCAN": 0.12}, "part_of_each_relaxation_energy_from_ions_beyond_the_cell_eV": 0.14, "states": [{"charge": 0, "net_spin_μB": 4, "structure_in_HSE06": "One Mn lies on a 4-fold site of Ga, with 4 N at 1.91 to 2.02 Å. One Sc lies on a 4-fold site of Ga, with 4 N at 2.05 to 2.09 Å. Those two atoms are 3.22 Å apart.", "relaxation_energy_eV": {"HSE06": 0.67, "DD-r²SCAN": 0.66, "HISS": 0.73, "r²SCAN": 0.58}, "phonon_energy_meV": {"HSE06": 59, "DD-r²SCAN": 59, "HISS": 62, "r²SCAN": 56}, "Huang_Rhys_factor": {"HSE06": 10.0, "DD-r²SCAN": 10.0, "HISS": 11.0, "r²SCAN": 9.3}}, {"charge": -1, "net_spin_μB": 5, "structure_in_HSE06": "One Mn lies on a 4-fold site of Ga, with 4 N at 2.06 to 2.08 Å. One Sc lies on a 4-fold site of Ga, with 4 N at 2.02 to 2.07 Å. Those two atoms are 3.20 Å apart.", "relaxation_energy_eV": {"HSE06": 0.74, "DD-r²SCAN": 0.74, "HISS": 0.84, "r²SCAN": 0.62}, "phonon_energy_meV": {"HSE06": 56, "DD-r²SCAN": 56, "HISS": 58, "r²SCAN": 54}, "Huang_Rhys_factor": {"HSE06": 12.0, "DD-r²SCAN": 12.0, "HISS": 14.0, "r²SCAN": 11.0}}], "electron_capture": {"reaction": "Mn_Ga–Sc_Ga(0) + e⁻ → Mn_Ga–Sc_Ga(-1)", "centre": "neutral", "energy_released_eV": {"HSE06": 1.59, "DD-r²SCAN": 1.91, "HISS": 2.35, "r²SCAN": 0.94}, "barrier_on_the_curves_eV": {"HSE06": 0.24, "DD-r²SCAN": 0.45, "HISS": 0.67, "r²SCAN": 0.04}, "Marcus's_barrier_eV": {"HSE06": 0.28, "DD-r²SCAN": 0.53, "HISS": 0.78, "r²SCAN": 0.05}, "emitted_light_eV": {"HSE06": 0.85, "DD-r²SCAN": 1.17, "HISS": 1.51, "r²SCAN": 0.32}, "its_width_at_0_K_eV": {"HSE06": 0.53, "DD-r²SCAN": 0.53, "HISS": 0.57}, "absorbed_light_that_frees_the_carrier_eV": {"HSE06": 2.25, "DD-r²SCAN": 2.57, "HISS": 3.08, "r²SCAN": 1.52}, "direct_multiphonon_cross_section_at_300_K_cm²": {"HSE06": 6e-19, "DD-r²SCAN": 1.9e-20, "HISS": 8.1e-22, "r²SCAN": 2.3e-17}, "its_range_among_the_hybrids_in_decades": 2.9, "in_HSE06": {"coupling_eV_per_u½Å": 0.0054, "coupling_taken_at": "Mn_Ga–Sc_Ga(-1)", "Sommerfeld_factor_at_300_K": 1.0, "coefficient_at_300_K_cm³_per_s": 1.6e-11, "cross_section_cm²": {"150 K": 5.3e-19, "450 K": 9.1e-19}, "its_activation_energy_near_300_K_eV": 0.02}}, "hole_capture": {"reaction": "Mn_Ga–Sc_Ga(-1) + h⁺ → Mn_Ga–Sc_Ga(0)", "centre": "attractive", "energy_released_eV": {"HSE06": 1.63, "DD-r²SCAN": 1.78, "HISS": 1.71, "r²SCAN": 1.43}, "barrier_rests_on_an_extended_curve_in": "HSE06, DD-r²SCAN, HISS and r²SCAN", "barrier_on_the_curves_eV": {"HSE06": 0.4, "DD-r²SCAN": 0.55, "HISS": 0.52, "r²SCAN": 0.34}, "Marcus's_barrier_eV": {"HSE06": 0.3, "DD-r²SCAN": 0.42, "HISS": 0.27, "r²SCAN": 0.28}, "emitted_light_eV": {"HSE06": 0.96, "DD-r²SCAN": 1.12, "HISS": 0.98, "r²SCAN": 0.84}, "its_width_at_0_K_eV": {"HSE06": 0.45, "DD-r²SCAN": 0.44, "HISS": 0.46, "r²SCAN": 0.42}, "absorbed_light_that_frees_the_carrier_eV": {"HSE06": 2.37, "DD-r²SCAN": 2.52, "HISS": 2.55, "r²SCAN": 2.05}, "doubts_on_the_cross_section": "An attractive centre often captures much faster through its hydrogen-like states.", "direct_multiphonon_cross_section_at_300_K_cm²": {"HSE06": 2e-18, "DD-r²SCAN": 1.9e-19, "HISS": 7.6e-19, "r²SCAN": 4.9e-18}, "its_range_among_the_hybrids_in_decades": 1.0, "in_HSE06": {"coupling_eV_per_u½Å": 0.0063, "coupling_taken_at": "Mn_Ga–Sc_Ga(0)", "Sommerfeld_factor_at_300_K": 12.0, "coefficient_at_300_K_cm³_per_s": 2e-11, "cross_section_cm²": {"150 K": 1.8e-18, "450 K": 3.6e-18}, "its_activation_energy_near_300_K_eV": 0.03}}, "agreement_between_methods": {"the_level_lies": {"in the gap's upper half": "HSE06 and r²SCAN", "in the gap's lower half": "DD-r²SCAN and HISS"}, "the_lower_barrier_on_the_curves_is": {"the electron's": "HSE06, DD-r²SCAN and r²SCAN", "the hole's": "HISS"}, "the_electron's_capture_is": {"inverted": "HSE06, DD-r²SCAN, HISS and r²SCAN"}, "the_hole's_capture_is": {"inverted": "HSE06, DD-r²SCAN, HISS and r²SCAN"}, "range_of_λ_among_the_hybrids_as_percent_of_its_mean": 12}, "atoms_in_HSE06": {"orbital_that_takes_the_carrier": "By Löwdin's projections at x = 0.5 and one k-point, which can make like atoms differ, it has 44% on Mn1 (mostly d), 24% on N1 (mostly p) and 10% on N2 (mostly p), and 2% on the half of the atoms that is furthest from the defect.", "bonds_and_near_distances_that_change_most_Å_from_0_to_-1": ["N1–Mn1 1.909 → 2.073", "N2–Mn1 1.935 → 2.064", "N2–Sc1 2.093 → 2.015", "N1–Ga1 1.969 → 1.904", "N1–Ga2 1.969 → 1.905", "N3–Mn1 2.022 → 2.075"], "columns": "atom | place at x = 0, in Å from the defect's middle | move to x = 1, in Å | moments at x = 0 and 1, in μB | Bader charges likewise", "nearest_atoms": ["Mn1 | -0.80 0.46 1.32 | -0.01 0.00 -0.03 | 3.65 4.39 | 1.56 1.32", "Sc1 | 0.80 -0.46 -1.32 | -0.01 0.01 -0.02 | 0.01 0.04 | 1.95 1.94", "N1 | -0.78 0.45 3.23 | -0.02 0.01 0.13 | -0.04 0.07 | -1.59 -1.72", "N2 | 0.81 -0.47 0.77 | 0.10 -0.05 -0.10 | 0.02 0.07 | -1.69 -1.76", "N3 | -0.81 2.36 0.64 | 0.01 0.06 -0.04 | 0.08 0.07 | -1.71 -1.73", "N4 | -2.45 -0.48 0.64 | -0.04 -0.03 -0.04 | 0.08 0.07 | -1.71 -1.73", "N5 | 2.48 0.51 -1.97 | 0.01 0.01 -0.01 | 0.00 0.00 | -1.74 -1.74", "N6 | 0.80 -2.40 -1.97 | 0.00 -0.01 -0.01 | 0.00 0.00 | -1.74 -1.74", "N7 | -0.89 0.52 -1.96 | -0.02 0.01 -0.02 | 0.00 0.01 | -1.74 -1.75", "Ga1 | -2.40 -0.47 3.86 | 0.02 0.01 0.02 | 0.01 0.02 | 1.69 1.69", "Ga2 | -0.79 2.31 3.86 | -0.01 -0.02 0.02 | 0.01 0.02 | 1.69 1.69"]}, "curves_in_HSE06": {"columns": "x | Q in u½Å | the cell's energy in eV above its own minimum, of Mn_Ga–Sc_Ga(0) | of Mn_Ga–Sc_Ga(-1). Brackets mark a point that the curve leaves out, as one charge's electrons are changing their state there or before it, and a dash one that wasn't obtained.", "points": ["-1.80 | -2.19 | 2.627 | (5.023)", "-1.37 | -1.67 | 1.425 | 3.737", "-0.93 | -1.14 | 0.625 | 2.415", "-0.49 | -0.59 | 0.160 | 1.376", "0.00 | 0.00 | 0.000 | 0.596", "0.25 | 0.30 | 0.037 | 0.328", "0.50 | 0.61 | 0.143 | 0.143", "0.75 | 0.91 | 0.309 | 0.035", "1.00 | 1.22 | 0.525 | 0.000", "1.50 | 1.82 | (1.032) | 0.130", "2.08 | 2.53 | – | 0.583", "2.69 | 3.28 | – | 1.381", "3.37 | 4.11 | – | 2.579"]}, "repeats": {"HSE06_in_72_sites_at_one_k_point": {"level_above_valence_band_eV": 1.63, "distance_u½Å": 1.17, "relaxation_energies_eV": [0.67, 0.74], "barriers_eV": {"electron": 0.24}, "sum_of_that_cell's_own_two_relaxation_energies_at_those_structures_eV": {"HSE06 in our DFT code": 1.037, "HSE06 in VASP 6.6.1, at 600 eV": 1.031, "the RPA on HSE06's orbitals, in our DFT code, for which one k-point is rough, above all in a narrow gap": 1.05}}, "HSE06_in_312_sites_at_one_k_point": {"level_above_valence_band_eV": 1.63, "distance_u½Å": 1.24, "relaxation_energies_eV": [0.67, 0.74], "barriers_eV": {"electron": 0.24}, "cross_sections_at_300_K_cm²": {"electron": 9.6e-19, "hole": 1.4e-16}}}, "host_crystal": {"primitive_cell_Å": ["3.1839 0.0000 0.0000", "-1.5920 2.7574 0.0000", "0.0000 0.0000 5.1846"], "supercell_matrix": [[3, -1, 1], [-2, -3, 2], [1, -2, -2]], "nearest_image_Å": 12.6, "means_over_directions_in_r²SCAN": {"optical_permittivity": 5.43, "static_permittivity": 9.95, "mean_longitudinal_optical_phonon_meV": 91}, "masses_of_one_band_and_valley_in_HSE06": {"electron": {"density_of_states": 0.2, "harmonic_mean": 0.2}, "hole": {"density_of_states": 1.4, "harmonic_mean": 0.51}}}, "notes_on_the_results": {"notes_with_values_in_HSE06_unless_they_name_another_method": ["This Mn_Ga–Sc_Ga(0) lies 0.05 eV above the lowest that was found at that charge. The level between the two charges' lowest states is at 1.67 eV from the valence band's edge."]}, "run_times": ["HSE06 relaxation and search for lower electronic states in our DFT code, 3 runs (156 atoms): 30 to 46 s each on one H100.", "HSE06 in our DFT code: both charges' relaxations, the points of both curves, and the searches for lower electronic states, 3 runs (72 to 312 atoms): 125 to 937 s each on one H100.", "HSE06 relaxation of the perfect supercell, and band edges in the primitive cell, in our DFT code, 2 runs (156 to 312 atoms): 19 to 22 s each on one H200.", "HSE06 electron–phonon couplings with the band edges in our DFT code, 2 runs (156 to 312 atoms): 174 to 705 s each on one H100.", "DD-r²SCAN in our DFT code: both charges' relaxations, the points of both curves, and the searches for lower electronic states (156 atoms): 365 s on one H100.", "DD-r²SCAN relaxation of the perfect supercell, and band edges in the primitive cell, in our DFT code (156 atoms): 17 s on one H200.", "HISS in our DFT code: both charges' relaxations, the points of both curves, and the searches for lower electronic states (156 atoms): 335 s on one H100.", "HISS relaxation of the perfect supercell, and band edges in the primitive cell, in our DFT code (156 atoms): 28 s on one H200.", "r²SCAN in our DFT code: both charges' relaxations, the points of both curves, and the searches for lower electronic states (156 atoms): 1,286 s on 32 vCPUs (AMD EPYC 9755).", "r²SCAN relaxation of the perfect supercell, and band edges in the primitive cell, in our DFT code (156 atoms): 12 s on one H200.", "HSE06 relaxation of the perfect supercell, and band edges in the primitive cell, in our DFT code (72 atoms): 15 s on one H100.", "two points in the RPA on HSE06's orbitals in our DFT code, in the small cell, 2 runs (72 atoms): 160 to 168 s each on one H100."]}